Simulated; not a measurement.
{"formula": "Y2Be2FeSi2O10", "space_group": "P2_1/c", "property": "orbital make-up of the electronic states", "method": {"name": "r²SCAN+U (U = 2.5 eV on Fe), with Löwdin's projections of the states", "program": "our DFT code", "known_error": "In our tests on eleven compounds of Cr to Ni, VASP's U, which acts on other orbitals than our DFT code's, gave the d states 1 to 9 points more of the valence edge, in one made the lowest empty state another band's, and moved the d states' centre up by up to 0.4 eV and the anion's p down by up to 0.6 in the five where those were compared, while another choice of orbitals often changes a share by 10 to 60% of itself."}, "notes": ["Our DFT code projects the states on free atoms' orbitals, made orthogonal by Löwdin's method, and our own script averages over energy, so counts and shares are approximate.", "A shell's centre is the mean energy of the middle 80% of its filled states, over all its element's atoms, and its marks are the means around their 10% and 90% points. Its count includes its share of the bonds, so a formally empty shell has one too.", "What a shell has below the lowest energy that is counted, as in the 2s bands of N, O and F, is left out, so its count can be short.", "Energies are from the valence-band top, and states are counted down to −12 eV. A shell may have gaps between its marks, so its centre is a mean and needn't be a level. Weight in a distant band can pull a mark far out, and the centre too.", "The U lowers the filled states of the shell that it acts on and raises the empty ones, so these figures depend on its size.", "The shares of the highest filled and the lowest empty state are means over any states that are degenerate with them. Those within 0.3 eV can differ, since a flatter band nearby can outweigh that state.", "The rest of the states lies in shells that aren't named, such as most elements' outer s, or in no orbital, as between the atoms. Most metals' empty p shells aren't projected on, so their neighbours' counts and shares take in part of that weight.", "The d shell of Y is wide enough to take in part of the neighbours' states, so its weight in the filled states can be too high.", "The remaining notes are on the crystal's structure and ground state.", "In our tests on oxides, the gap in r²SCAN with a U missed measured ones by 0.5 eV on average, and was about as often too wide as too narrow.", "r²SCAN+U can choose the wrong magnetic order, or give one to a crystal that really has none."], "caution": "The crystal's structure or ground state is in some doubt; see the notes after the results.", "values": {"filled_shells": {"Y 4d": {"electrons_per_atom": 1.1, "centre_eV": -4.42, "lower_mark_eV": -6.9, "upper_mark_eV": -2.6}, "Fe 3d": {"electrons_per_atom": 6.2, "centre_eV": -3.04, "lower_mark_eV": -5.7, "upper_mark_eV": -0.1}, "Si 3p": {"electrons_per_atom": 0.9, "centre_eV": -6.0, "lower_mark_eV": -7.3, "upper_mark_eV": -4.1}, "O 2p": {"electrons_per_atom": 5.1, "centre_eV": -4.18, "lower_mark_eV": -6.9, "upper_mark_eV": -2.3}}, "shares_within_0.3_eV_of_the_valence_band_top_percent": {"Fe 3d": 93, "O 2p": 5, "the rest": 2}, "shares_within_0.3_eV_of_the_conduction_band_bottom_percent": {"Fe 3d": 81, "Y 4d": 11, "O 2p": 4, "the rest": 4}, "shares_of_the_highest_filled_state_percent": {"Fe 3d": 92, "O 2p": 6, "the rest": 2}, "shares_of_the_lowest_empty_state_percent": {"Fe 3d": 50, "Y 4d": 20, "O 2p": 4, "the rest": 25}}, "structure": {"cell": {"a": 4.747, "b": 7.499, "c": 9.944, "beta": 90.61}, "sites": [["Y", "4e", 0.0011, 0.1071, 0.6714], ["Be", "4e", 0.4648, 0.5867, 0.3346], ["Fe", "2a", 0, 0, 0], ["Si", "4e", 0.4814, 0.2201, 0.4222], ["O", "4e", 0.2013, 0.0874, 0.1674], ["O", "4e", 0.2389, 0.0851, 0.4706], ["O", "4e", 0.3079, 0.6521, 0.1954], ["O", "4e", 0.3143, 0.1073, 0.8579], ["O", "4e", 0.324, 0.7133, 0.4506]], "relaxed_in": "r²SCAN+U (U = 2.5 eV on Fe)", "starting_structure": "a calculated one from the Materials Project"}, "ground_state": {"method": "r²SCAN+U", "program": "our DFT code", "energy_above_hull_meV_per_atom": 0, "magnetic_order": "antiferromagnetic", "kind_of_order_is_decided_in_this_method": false}, "notes_on_the_results": {"notes": ["The remaining notes are on the crystal's structure and ground state.", "The magnetic order is undecided, since the lowest states are too close to rank with confidence.", "The gap depends on the order: in r²SCAN+U and on the same k-points, another state, with a net moment of 4.0 μB per formula unit, has a gap that is 0.09 eV narrower.", "The electrons with a U may settle in several states, and this is the lowest that a search found in this cell."]}, "run_times": {"this_property": ["Our DFT code, r²SCAN+U single point with density of states (34 atoms, 72 k-points, 576-point k-mesh for the density of states, spin-polarised): 4.0 min on 16 vCPUs (AMD EPYC)."]}}